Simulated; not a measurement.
{"material": "amorphous SiO₂/largely crystalline HfO₂ with an oxide layer of 50% Lu and 50% Nb, at 3.6×10¹⁴ cations/cm²", "family": "thinner and thicker dipole layers between amorphous silica and largely crystalline hafnia", "design": {"dopant": "Lu", "codopant": "Nb", "share": 50, "cations": 4}, "added_cations_1e14_per_cm2": {"Lu": 1.81, "Nb": 1.81}, "method": "Learned potentials made this structure. NEP89 quenched the two films, and PET-MAD relaxed them, and then, with every mass set to 25 u, melted the middle of the stack at 5000 K, held it at 3200 K for 4.5 ps, cooled it to 1400 K in 9 ps and then to 100 K, and relaxed it. r²SCAN at 500 eV (PAW, Γ point, dipole correction) then relaxed it for up to 12 steps, towards 0.12 eV/Å. Atoms tagged 0 stayed where the potentials put them, and those tagged 2 moved as one body. The undoped stacks' and crystalline oxides' values were calculated beforehand in the DFT code, with the same PAW files. A threshold shift is the vacuum step of a blank, which is the same stack with a layer of HfO₂, less this stack's. The blank's layer has as many cations as this one. What HSE06 adds to the blank is taken from a blank with eight. No cell was tested for whether bonds still join the silica to the hafnia.", "check_against_measurements": "At this dose the method failed its check. With La, Al and Y, mean shifts from the blank were 0.165 V off, where predicting no shift gives 0.166, though the three came out in the measured order. From the stack with no layer, which wasn't the check's zero, they were 0.05 V off. The measured values were interpolated or scaled from other doses, and the other elements and quantities are unchecked at this one. No measured shift was compared for Lu. No measured shift was compared for Nb.", "limits": "There is no silicon channel, gate metal or fixed charge, and the layer was put at the interface by hand. The potentials have no explicit long-range electrostatics. PET-MAD's energies favour large dipoles more than r²SCAN's do, so it probably exaggerates differences between layers. The slab's free faces can set its gap. The melt's height is fixed by an assumed volume for each oxide, which the added thickness mostly repeats.", "note": "This is one small glass. Its step scatters from glass to glass by 0.6 to 1.2 V, depending on the layer, so only the mean of many is a prediction. A state's shares are as the DFT code divides it among the atoms, and another division would give other shares.", "zero_of_the_shifts": "The blank only adds HfO₂ to HfO₂, which should shift nothing, yet its vacuum step lies 0.21 ± 0.05 V from that of the stack with no layer, for an unknown cause. So the zero of these shifts is unsure by about that much, and those from the blank were mostly more negative than the measured ones. This layer's mean shift is negative from the blank and positive from the stack with no layer, so the calculation doesn't show which way it moves a threshold.", "threshold_shift_of_all_cells_V": {"mean": -0.045, "standard_error": 0.076, "cells": 127, "mean_from_the_stack_with_no_layer": 0.175}, "r2SCAN": {"vacuum_step_hafnia_less_silica_eV": -1.588, "slab_gap_eV": 3.817, "highest_filled_state_shares": {"O": 0.96, "Si": 0.01, "Hf": 0.03, "Lu": 0.01, "Nb": 0.0}, "lowest_empty_state_shares": {"O": 0.33, "Si": 0.0, "Hf": 0.09, "Lu": 0.02, "Nb": 0.57}, "threshold_shift_V": -0.144, "largest_force_left_eV_per_angstrom": 0.115, "dopants": {"Lu": {"effective_coordination_number": 4.95, "oxygen_bond_angstrom": 2.206, "share_of_its_oxygens_on_Si": 0.33, "share_of_its_oxygens_on_Hf": 0.78}, "Nb": {"effective_coordination_number": 4.02, "oxygen_bond_angstrom": 1.874, "share_of_its_oxygens_on_Si": 0.11, "share_of_its_oxygens_on_Hf": 0.78}}, "Si_O_Si_bridges": 44, "oxygens_on_one_Si": 9, "O_O_bonds": 0}, "structure_from_the_learned_potentials": {"cell_angstrom": [10.5, 10.5, 28.0], "elements": "O O O O Si O O Si Si Si O O Si O O O O Si Si O O O O O Si Si O Si O O O O O Si Si Si O Si Si Si Si O O O O O O Si O O O O O O O O O O Si Si Si O O Si O O Si O O O Si O O O O O Hf O O Hf O O O O Hf O O O O O O O Hf O Hf O Hf O O Hf O O Hf Hf Hf Hf O Hf Hf O O Hf O O Hf O O O O O O Hf Hf O Hf O O O O O Hf Hf Hf O O Hf O Hf O O Hf O O O Lu O O O Nb O Nb O O Lu O O", "tags": "101101000001100010010001011001010111111110001101100101011110111010010001211112222122122111112211122211121112211212122121211121121212222212211222111111111111", "positions_angstrom": [[1.406, 5.952, 10.896], [8.428, 9.501, 7.444], [1.328, 2.504, 9.554], [8.216, 6.331, 11.942], [6.46, 1.243, 5.967], [4.407, 6.976, 14.705], [7.334, 5.438, 5.684], [0.918, 10.482, 6.482], [5.293, 10.36, 8.212], [8.407, 6.592, 6.143], [3.147, 2.494, 6.05], [5.324, 3.998, 15.621], [5.462, 7.656, 13.645], [2.041, 4.934, 6.021], [6.105, 4.55, 7.934], [6.341, 0.931, 7.56], [5.411, 10.372, 9.815], [0.314, 2.493, 8.294], [7.405, 8.448, 8.139], [2.133, 9.431, 10.183], [0.814, 1.424, 7.204], [8.409, 8.034, 5.312], [5.873, 8.886, 7.751], [4.526, 5.454, 9.985], [0.693, 5.272, 6.888], [6.838, 9.961, 10.539], [6.082, 2.137, 12.358], [3.574, 0.929, 6.096], [9.287, 2.164, 8.687], [5.456, 3.045, 10.016], [3.861, 0.274, 7.571], [5.572, 9.155, 14.285], [2.281, 0.068, 5.583], [0.752, 9.305, 9.302], [1.371, 4.991, 12.293], [8.108, 6.175, 13.552], [5.51, 4.61, 12.205], [0.475, 6.343, 9.622], [9.253, 1.224, 10.032], [8.951, 5.045, 11.232], [2.35, 9.983, 11.715], [7.872, 6.982, 7.635], [10.147, 10.115, 5.533], [5.003, 0.852, 5.297], [6.622, 9.763, 12.094], [0.071, 7.902, 9.686], [0.218, 3.897, 7.553], [6.29, 3.396, 11.409], [1.791, 3.45, 11.955], [9.927, 5.966, 6.117], [1.153, 6.205, 8.116], [5.056, 7.187, 12.138], [7.592, 0.254, 5.307], [3.153, 5.478, 12.487], [3.555, 4.084, 8.061], [7.77, 0.776, 10.34], [10.176, 4.737, 12.264], [7.8, 3.89, 11.027], [1.076, 2.267, 11.155], [6.264, 4.364, 6.302], [4.506, 5.73, 11.579], [10.225, 10.455, 9.772], [9.602, 5.455, 9.797], [4.898, 4.13, 8.975], [9.957, 2.042, 11.264], [6.743, 2.852, 5.853], [3.355, 4.049, 6.435], [3.841, 10.121, 12.284], [0.94, 9.397, 7.685], [4.732, 4.597, 5.747], [8.635, 9.6, 5.834], [7.476, 8.681, 9.749], [4.526, 9.446, 20.887], [3.192, 0.688, 19.053], [9.045, 9.224, 14.093], [6.12, 4.291, 18.592], [4.535, 3.926, 17.486], [7.295, 0.7, 22.647], [1.997, 9.445, 20.681], [0.755, 2.447, 22.269], [7.295, 7.702, 22.659], [1.408, 5.063, 14.086], [7.294, 4.195, 22.653], [4.852, 4.201, 22.696], [5.404, 0.474, 13.16], [4.851, 7.695, 22.698], [4.53, 2.449, 20.882], [8.929, 9.989, 16.671], [5.892, 9.814, 16.77], [3.242, 7.672, 18.8], [2.889, 4.197, 18.959], [8.566, 4.104, 19.102], [6.0, 2.447, 22.276], [9.773, 9.446, 20.89], [10.285, 5.022, 15.433], [6.138, 6.835, 17.529], [1.906, 2.267, 18.559], [4.853, 0.699, 22.698], [7.246, 5.955, 20.698], [5.998, 9.446, 22.279], [1.793, 0.983, 11.735], [0.62, 8.154, 18.538], [9.973, 1.553, 16.41], [0.75, 5.947, 22.272], [7.387, 2.501, 18.656], [9.437, 9.405, 18.495], [5.559, 1.977, 17.789], [3.412, 7.697, 21.167], [5.994, 5.948, 22.279], [8.065, 2.151, 16.825], [0.591, 0.584, 15.072], [8.659, 7.699, 21.18], [9.428, 6.468, 14.431], [7.244, 9.448, 20.694], [1.958, 6.076, 18.414], [4.529, 5.949, 20.879], [10.107, 4.201, 22.7], [0.426, 2.884, 17.476], [2.048, 7.7, 22.645], [8.533, 0.724, 19.091], [9.775, 5.95, 20.886], [7.573, 5.86, 18.363], [7.412, 3.498, 15.368], [1.433, 9.113, 12.757], [3.415, 4.198, 21.164], [8.518, 7.665, 18.97], [4.454, 1.059, 14.997], [2.002, 2.45, 20.681], [9.597, 3.143, 15.116], [2.048, 4.194, 22.638], [7.472, 9.722, 15.21], [3.417, 0.697, 21.164], [8.663, 4.199, 21.179], [10.108, 0.698, 22.698], [9.777, 2.451, 20.886], [0.753, 9.445, 22.271], [7.67, 4.631, 13.819], [8.665, 0.698, 21.176], [2.048, 0.695, 22.635], [6.961, 7.19, 14.092], [2.12, 9.461, 18.532], [1.999, 5.954, 20.685], [10.106, 7.695, 22.703], [7.25, 2.453, 20.692], [3.56, 5.086, 14.612], [8.162, 4.976, 16.528], [0.587, 5.636, 17.136], [3.194, 2.4, 17.026], [4.529, 0.647, 16.741], [7.108, 0.978, 14.596], [0.415, 9.343, 14.369], [3.276, 9.664, 16.882], [1.066, 8.26, 15.586], [4.531, 7.776, 16.788], [0.651, 0.367, 18.151], [3.393, 5.675, 16.879]]}, "structure_after_r2SCAN": {"cell_angstrom": [10.5, 10.5, 28.0], "elements": "O O O O Si O O Si Si Si O O Si O O O O Si Si O O O O O Si Si O Si O O O O O Si Si Si O Si Si Si Si O O O O O O Si O O O O O O O O O O Si Si Si O O Si O O Si O O O Si O O O O O Hf O O Hf O O O O Hf O O O O O O O Hf O Hf O Hf O O Hf O O Hf Hf Hf Hf O Hf Hf O O Hf O O Hf O O O O O O Hf Hf O Hf O O O O O Hf Hf Hf O O Hf O Hf O O Hf O O O Lu O O O Nb O Nb O O Lu O O", "tags": "101101000001100010010001011001010111111110001101100101011110111010010001211112222122122111112211122211121112211212122121211121121212222212211222111111111111", "positions_angstrom": [[1.308, 5.894, 10.846], [8.428, 9.501, 7.444], [1.297, 2.416, 9.578], [8.188, 6.334, 11.874], [6.46, 1.243, 5.967], [4.433, 6.702, 14.538], [7.334, 5.438, 5.684], [0.918, 10.482, 6.482], [5.293, 10.36, 8.212], [8.407, 6.592, 6.143], [3.147, 2.494, 6.05], [5.246, 3.598, 15.342], [5.351, 7.558, 13.504], [2.041, 4.934, 6.021], [6.105, 4.55, 7.934], [6.341, 0.931, 7.56], [5.413, 10.344, 9.812], [0.314, 2.493, 8.294], [7.405, 8.448, 8.139], [2.097, 9.473, 10.109], [0.814, 1.424, 7.204], [8.409, 8.034, 5.312], [5.873, 8.886, 7.751], [4.521, 5.471, 9.914], [0.693, 5.272, 6.888], [6.848, 9.936, 10.508], [6.176, 2.277, 12.556], [3.574, 0.929, 6.096], [9.287, 2.164, 8.687], [5.377, 3.039, 10.074], [3.861, 0.274, 7.571], [5.354, 9.064, 14.038], [2.281, 0.068, 5.583], [0.697, 9.31, 9.282], [1.283, 4.916, 12.226], [8.048, 6.113, 13.474], [5.373, 4.624, 12.197], [0.411, 6.341, 9.58], [9.201, 1.219, 10.007], [8.883, 5.044, 11.138], [2.314, 9.976, 11.644], [7.872, 6.982, 7.635], [10.147, 10.115, 5.533], [5.003, 0.852, 5.297], [6.662, 9.731, 12.068], [0.033, 7.901, 9.678], [0.218, 3.897, 7.553], [6.235, 3.44, 11.441], [1.756, 3.369, 11.92], [9.927, 5.966, 6.117], [1.153, 6.205, 8.116], [4.969, 7.189, 11.98], [7.592, 0.254, 5.307], [3.047, 5.464, 12.363], [3.555, 4.084, 8.061], [7.71, 0.79, 10.306], [10.087, 4.656, 12.164], [7.696, 3.933, 10.94], [0.975, 2.192, 11.172], [6.264, 4.364, 6.302], [4.396, 5.73, 11.491], [10.148, 10.43, 9.769], [9.526, 5.465, 9.707], [4.898, 4.13, 8.975], [9.848, 2.064, 11.243], [6.743, 2.852, 5.853], [3.355, 4.049, 6.435], [3.818, 10.356, 12.023], [0.94, 9.397, 7.685], [4.732, 4.597, 5.747], [8.635, 9.6, 5.834], [7.496, 8.659, 9.745], [4.397, 8.992, 20.552], [3.077, 0.239, 18.714], [9.1, 9.032, 13.731], [6.039, 3.848, 18.261], [4.433, 3.497, 17.188], [7.166, 0.246, 22.312], [1.868, 8.99, 20.346], [0.626, 1.992, 21.935], [7.165, 7.248, 22.324], [1.317, 4.91, 13.964], [7.165, 3.741, 22.318], [4.722, 3.746, 22.361], [5.362, 0.448, 13.042], [4.722, 7.24, 22.363], [4.401, 1.994, 20.547], [8.785, 9.618, 16.325], [5.828, 9.413, 16.507], [3.134, 7.254, 18.508], [2.78, 3.758, 18.65], [8.47, 3.642, 18.789], [5.87, 1.993, 21.941], [9.644, 8.992, 20.555], [10.046, 4.69, 15.237], [6.051, 6.362, 17.27], [1.771, 1.822, 18.215], [4.724, 0.245, 22.363], [7.117, 5.501, 20.363], [5.869, 8.992, 21.944], [1.494, 0.842, 11.836], [0.492, 7.709, 18.272], [9.79, 1.224, 16.071], [0.62, 5.493, 21.937], [7.254, 2.07, 18.335], [9.306, 8.973, 18.152], [5.389, 1.531, 17.623], [3.282, 7.242, 20.832], [5.865, 5.493, 21.944], [7.886, 1.876, 16.487], [0.582, 0.318, 14.855], [8.53, 7.244, 20.846], [9.346, 6.344, 14.386], [7.115, 8.994, 20.359], [1.858, 5.642, 18.122], [4.399, 5.494, 20.544], [9.978, 3.746, 22.366], [0.28, 2.484, 17.145], [1.919, 7.246, 22.31], [8.41, 0.286, 18.745], [9.646, 5.496, 20.551], [7.525, 5.391, 18.015], [7.287, 3.002, 14.841], [1.683, 8.897, 12.692], [3.285, 3.744, 20.829], [8.407, 7.23, 18.622], [4.44, 0.849, 14.836], [1.872, 1.995, 20.346], [9.434, 2.766, 14.727], [1.919, 3.739, 22.303], [7.464, 9.369, 14.788], [3.287, 0.243, 20.83], [8.533, 3.745, 20.844], [9.979, 0.244, 22.364], [9.648, 1.996, 20.552], [0.624, 8.99, 21.936], [7.561, 4.583, 13.681], [8.536, 0.244, 20.841], [1.919, 0.24, 22.3], [6.925, 7.233, 13.956], [1.962, 9.03, 18.179], [1.869, 5.499, 20.35], [9.976, 7.241, 22.368], [7.121, 1.998, 20.357], [3.517, 4.807, 14.398], [8.148, 4.579, 16.225], [0.456, 5.215, 16.895], [3.07, 1.998, 16.736], [4.461, 0.212, 16.536], [7.132, 0.736, 14.379], [0.45, 9.091, 14.167], [3.194, 9.247, 16.583], [0.973, 8.058, 15.481], [4.476, 7.392, 16.635], [0.517, -0.058, 17.855], [3.302, 5.276, 16.6]]}, "run_times": ["melt and quench of 2 cells with the learned potential PET-MAD, 64 runs (156 atoms): 2,317 to 8,830 s each on 4 vCPUs (AMD EPYC, Intel Xeon).", "r²SCAN relaxation, 128 runs (156 atoms): 82 to 700 s each on 16 vCPUs (AMD EPYC, Intel Xeon).", "HSE06 single point, 4 runs (156 atoms): 394 to 645 s each on 16 vCPUs (AMD EPYC, Intel Xeon)."]}